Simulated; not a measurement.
{"formula": "Sc2Mo4Zn3C3", "space_group": "C2/c", "property": "plasma frequency and Fermi velocity", "method": {"name": "r²SCAN", "program": "The DFT code and BoltzTraP2 26.3.1", "known_error": "In our tests on 28 metals, its plasma frequencies missed the measured ones by 13% in the median and were mostly too high, most of all in the magnets Fe and FeSn, at 1.7 and 2.6 times the measured."}, "notes": ["BoltzTraP2 interpolated the bands from 1214 irreducible k-points. The sums over the Fermi surface are at 300 K, without spin–orbit coupling. The plasma frequency is Drude's, unscreened. All electrons are taken to have one mean free path λ, which isn't calculated. Correlations that make electrons heavier are left out."], "values": {"plasma_frequency_eV": 2.37, "rms_fermi_velocity_1e5_m_per_s": 2.49, "resistivity_times_mean_free_path_1e-16_ohm_m2": 23.8, "lowest_plasma_frequency_eV": 1.68, "highest_plasma_frequency_eV": 2.65, "resistivity_times_mean_free_path_along_best_axis_1e-16_ohm_m2": 19.2, "resistivity_times_mean_free_path_along_worst_axis_1e-16_ohm_m2": 41.9}, "structure": {"cell": {"a": 9.248, "b": 5.351, "c": 13.907, "beta": 103.86}, "sites": [["Sc", "8f", 0.0418, 0.0804, 0.8919], ["Mo", "8f", 0.1117, 0.4064, 0.0804], ["Mo", "8f", 0.2263, 0.4217, 0.4197], ["Zn", "4e", 0, 0.4289, 0.25], ["Zn", "8f", 0.2446, 0.157, 0.2518], ["C", "4c", 0.25, 0.25, 0], ["C", "8f", 0.0846, 0.2533, 0.5002]], "relaxed_in": "r²SCAN", "starting_structure": "a calculated one from the Open Quantum Materials Database"}, "ground_state": {"method": "r²SCAN", "program": "dft", "energy_above_hull_meV_per_atom": 0, "magnetic_order": "none"}, "notes_on_the_results": {"notes": ["The plasma frequency is 2.65 eV along b, 2.64 along a and 1.68 normal to the ab plane, with a root mean square of 2.37. On their own k-mesh, these sums have 0.48 states per eV and atom at the Fermi level.", "The resistivity times λ is 19.2 × 10⁻¹⁶ Ω m² along a, 20.0 along b and 41.9 normal to the ab plane, with a harmonic mean of 23.8."]}, "run_times": {"this_property": ["r²SCAN single point with band energies, 8 runs (24 atoms, 160 k-points): from 27 s (bands at 70 k-points) to 1.9 min (bands at 607 k-points) on 16 vCPUs (AMD EPYC), summing to 8.9 min.", "BoltzTraP2, band interpolation and Boltzmann transport, 4 runs (24 atoms, 9 bands): from 2 s (70 irreducible k-points) to 8 s (1,214 irreducible k-points) on 4 vCPUs (AMD EPYC), summing to 16 s.", "Together these used 2.4 vCPU-hours."]}}